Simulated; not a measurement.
{"formula": "ScFeZn11", "space_group": "C2/m", "property": "electric field gradients and quadrupole couplings", "method": {"name": "r²SCAN", "program": "dft", "known_error": "In our tests on 74 crystals, none a known magnet or with a U, 83 quadrupole couplings lay typically 10% from the measured ones, but small ones can be far off, and in four salts with nearly degenerate d orbitals Fe's Mössbauer splittings were mostly 1.6 to 3 times too large."}, "notes": ["The gradients are for atoms at rest. Vzz is the tensor's principal value of largest size. A coupling is the size of eQVzz/h, for the isotope's tabulated quadrupole moment Q (Stone, IAEA, INDC(NDS)-0833, 2021). A site's number counts its element's sites in the structure's order.", "At Fe, Zn1, Zn2, Zn3 and Zn4, a coarser mesh of k-points may change the gradient by up to a quarter, or by 0.04 × 10²¹ V/m² where it is small.", "The gradients are those of the magnetic state, whose order, uneven filling of the orbitals or slight distortion can give a site a gradient or an asymmetry that the structure's symmetry forbids. Where it makes a site's atoms differ, the largest is given. An NQR line leaves out the hyperfine field of that order, which would split it.", "The remaining notes are on the crystal's structure and ground state.", "r²SCAN puts the magnetic metals Cr, Fe and Co too low in energy beside many of their compounds, so one that has been made can seem unstable, most of all where that element is among its competing phases.", "r²SCAN can give a metal moments that are too large, or that the real one lacks, and can choose the wrong order."], "values": {"sites": {"Sc": {"Vzz_1e21_V_per_m2": -1.51, "asymmetry": 0.57, "Vzz_axis": "along c (towards a neighbouring Fe)", "isotope": "45Sc", "quadrupole_coupling_size_MHz": 8.06, "highest_NQR_line_MHz": 1.67}, "Fe": {"Vzz_1e21_V_per_m2": -3.24, "asymmetry": 0.2}, "Zn1": {"Vzz_1e21_V_per_m2": -5.49, "asymmetry": 0.45, "isotope": "67Zn", "quadrupole_coupling_size_MHz": 16.2, "highest_NQR_line_MHz": 4.69}, "Zn2": {"Vzz_1e21_V_per_m2": 1.38, "asymmetry": 0.7, "isotope": "67Zn", "quadrupole_coupling_size_MHz": 4.06, "highest_NQR_line_MHz": 1.13}, "Zn3": {"Vzz_1e21_V_per_m2": -3.41, "asymmetry": 0.75, "isotope": "67Zn", "quadrupole_coupling_size_MHz": 10.0, "highest_NQR_line_MHz": 2.77}, "Zn4": {"Vzz_1e21_V_per_m2": 3.12, "asymmetry": 0.54, "isotope": "67Zn", "quadrupole_coupling_size_MHz": 9.21, "highest_NQR_line_MHz": 2.63}}}, "structure": {"cell": {"a": 5.033, "b": 12.287, "c": 6.618, "beta": 112.31}, "sites": [["Sc", "2a", 0, 0, 0], ["Fe", "2c", 0, 0, 0.5], ["Zn", "2d", 0, 0.5, 0.5], ["Zn", "4e", 0.25, 0.25, 0], ["Zn", "8j", 0.1143, 0.3933, 0.2159], ["Zn", "8j", 0.1651, 0.1727, 0.3522]], "relaxed_in": "r²SCAN", "starting_structure": "a calculated one from the Alexandria database"}, "ground_state": {"method": "r²SCAN", "program": "dft", "energy_above_hull_meV_per_atom": 33, "magnetic_order": "antiferromagnetic"}, "run_times": {"this_property": ["r²SCAN single point with electric field gradients, 2 runs (26 atoms, spin-polarised): 65 s (140 k-points) and 1.9 min (288 k-points) on 16 vCPUs (AMD EPYC)."]}}